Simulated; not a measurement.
{"formula": "Cs2Tl2SnBr6", "space_group": "C2/m", "property": "orbital make-up of the electronic states", "method": {"name": "r²SCAN+rVV10, with Löwdin's projections of the states", "program": "our DFT code", "known_error": "In our tests on 61 crystals, our DFT code and VASP agreed within 0.05 eV on a centre and 1 point on a share nine times in ten, but another choice of orbitals often changes a share by 10 to 60% of itself, and typically moves a centre by 0.1 eV, or by 0.3 for an early metal's d and 0.7 for a metal's p."}, "notes": ["Our DFT code projects the states on free atoms' orbitals, made orthogonal by Löwdin's method, and our own script averages over energy, so counts and shares are approximate.", "A shell's centre is the mean energy of the middle 80% of its filled states, over all its element's atoms, and its marks are the means around their 10% and 90% points. Its count includes its share of the bonds, so a formally empty shell has one too.", "Energies are from the valence-band top, and states are counted down to −17 eV. A shell may have gaps between its marks, so its centre is a mean and needn't be a level. Weight in a distant band can pull a mark far out, and the centre too.", "The shares of the highest filled and the lowest empty state are means over any states that are degenerate with them. Those within 0.3 eV can differ, since a flatter band nearby can outweigh that state.", "The rest of the states lies in shells that aren't named, such as most elements' outer s, or in no orbital, as between the atoms. Most metals' empty p shells aren't projected on, so their neighbours' counts and shares take in part of that weight.", "The empty d shell of Cs isn't projected on, so the other atoms' shares take in part of that weight.", "These states are calculated without spin–orbit coupling, which would split Br 4p, Cs 5p, Sn 5p and Tl 6p.", "The remaining notes are on the crystal's structure and ground state.", "Without spin–orbit coupling, the gap in r²SCAN+rVV10 of a halide of Tl or Pb is typically about 10% too narrow.", "With spin–orbit coupling a gap in r²SCAN+rVV10 is usually too narrow, so it needn't be nearer the real one than the gap without."], "structure": {"cell": {"a": 9.081, "b": 14.183, "c": 7.344, "beta": 112.31}, "sites": [["Cs", "4g", 0, 0.346, 0], ["Tl", "4h", 0, 0.1826, 0.5], ["Sn", "2a", 0, 0, 0], ["Br", "4i", 0.1845, 0, 0.7406], ["Br", "8j", 0.2248, 0.1476, 0.2472]], "relaxed_in": "r²SCAN+rVV10", "starting_structure": "a calculated one from the Alexandria database"}, "values": {"filled_shells": {"Cs 5p": {"electrons_per_atom": 6.0, "centre_eV": -7.75, "lower_mark_eV": -7.9, "upper_mark_eV": -7.6}, "Tl 6s": {"electrons_per_atom": 1.9, "centre_eV": -4.14, "lower_mark_eV": -5.1, "upper_mark_eV": -1.0}, "Tl 6p": {"electrons_per_atom": 0.8, "centre_eV": null, "lower_mark_eV": null, "upper_mark_eV": -1.6}, "Sn 5s": {"electrons_per_atom": 1.9, "centre_eV": -4.89, "lower_mark_eV": -6.6, "upper_mark_eV": -0.2}, "Sn 5p": {"electrons_per_atom": 1.4, "centre_eV": null, "lower_mark_eV": null, "upper_mark_eV": -2.3}, "Br 4p": {"electrons_per_atom": 5.5, "centre_eV": -2.0, "lower_mark_eV": -3.5, "upper_mark_eV": -1.1}}, "shares_within_0.3_eV_of_the_valence_band_top_percent": {"Br 4p": 66, "Sn 5s": 24, "Tl 6s": 5, "Tl 6p": 2, "the rest": 2}, "shares_within_0.3_eV_of_the_conduction_band_bottom_percent": {"Tl 6p": 54, "Sn 5p": 25, "Br 4p": 6, "the rest": 14}, "shares_of_the_highest_filled_state_percent": {"Br 4p": 66, "Sn 5s": 21, "Tl 6s": 9, "Tl 6p": 1, "the rest": 2}, "shares_of_the_lowest_empty_state_percent": {"Tl 6p": 54, "Sn 5p": 31, "Br 4p": 1, "the rest": 14}}, "ground_state": {"method": "r²SCAN+rVV10", "program": "our DFT code", "energy_above_hull_meV_per_atom": 65, "magnetic_order": "none"}, "notes_on_the_results": {"notes": ["Part of Tl 6p lies far down, among the s bands, which pull its lower mark down to −14.3 eV, and can pull its centre too, which comes out at −4.32 eV, so neither is given as a value.", "Part of Sn 5p lies far down, among the s bands, which pull its lower mark down to −13.5 eV, and can pull its centre too, which comes out at −3.96 eV, so neither is given as a value.", "The highest energy at which Cs 5p holds most of the states is −7.58 eV, and the next band begins 1.20 eV above that."]}, "run_times": {"this_property": ["Our DFT code, r²SCAN+rVV10 single point with density of states (11 atoms, 4×4×4 k-mesh, 8×8×8 k-mesh for the density of states): 17 s on 16 vCPUs (AMD EPYC)."]}}